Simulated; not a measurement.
{"formula": "CuCo2Cr6Se12", "space_group": "C2/m", "property": "Bader charges", "method": {"name": "r²SCAN, with Bader's analysis of the density", "program": "our DFT code", "known_error": "In our tests on over 100 crystals, our DFT code's and VASP's mean charges of an element differed by 0.01 e in the median, and by about 0.3 e at most, in perchlorates, where our DFT code's match a calculation with all the electrons."}, "notes": ["Sites are numbered by element in the order of the structure's list, and are given only where an element's atoms differ by 0.05 e or more.", "A Bader charge is not an oxidation state: in a salt it's usually smaller, and in an alloy it also counts how the atoms share the space.", "Our own script averages the atoms' charges, and gives any maximum of the density on a bond between two like atoms of a non-metal or metalloid to those atoms.", "Electrons between the atoms, as in an electride, count as an atom's unless the density has a maximum there.", "The remaining notes are on the crystal's structure and ground state.", "Without a U, r²SCAN can turn an insulating sulfide or selenide with moments into a metal, as r²SCAN did GaV₄S₈ in our tests, though most such metals had no gap in HSE06 either.", "r²SCAN can give a metal moments that are too large, or that the real one lacks, and can choose the wrong order."], "caution": "The crystal's structure or ground state is in some doubt; see the notes after the results.", "structure": {"cell": {"a": 13.152, "b": 3.652, "c": 17.19, "beta": 103.88}, "sites": [["Cu", "2a", 0, 0, 0], ["Co", "4i", 0.3352, 0, 0.3331], ["Cr", "4i", 0.1693, 0, 0.4253], ["Cr", "4i", 0.1674, 0, 0.9091], ["Cr", "4i", 0.501, 0, 0.2442], ["Se", "4i", 0.0227, 0, 0.6548], ["Se", "4i", 0.0271, 0, 0.1528], ["Se", "4i", 0.3066, 0, 0.1831], ["Se", "4i", 0.3082, 0, 0.6754], ["Se", "4i", 0.3567, 0, 0.9912], ["Se", "4i", 0.3628, 0, 0.484]], "relaxed_in": "r²SCAN", "starting_structure": "a calculated one from the Materials Project"}, "values": {"mean_charges_e": {"Cu": 0.57, "Co": 0.84, "Cr": 1.23, "Se": -0.8}, "charges_of_unlike_sites_e": {"Se1": -0.85, "Se2": -0.75, "Se3": -0.79, "Se4": -0.86, "Se5": -0.78, "Se6": -0.79}, "mean_basin_volumes_Å3": {"Cu": 11.9, "Co": 11.4, "Cr": 10.5, "Se": 25.3}}, "ground_state": {"method": "r²SCAN", "program": "our DFT code", "energy_above_hull_meV_per_atom": 50, "magnetic_order": "antiferromagnetic", "kind_of_order_is_decided_in_this_method": false}, "notes_on_the_results": {"notes": ["The remaining notes are on the crystal's structure and ground state.", "The magnetic order is undecided, since the lowest states are too close to rank with confidence."]}, "run_times": {"this_property": ["Our DFT code, r²SCAN single point with Bader charges (42 atoms, 192 k-points, spin-polarised): 47 min on 16 vCPUs (AMD EPYC)."]}}